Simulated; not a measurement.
{"formula": "Y", "space_group": "P6_3/mmc", "property": "relaxed structure and ground state", "method": {"name": "r²SCAN", "program": "VASP 6.6.1", "in_general": "The crystal is relaxed with density functional theory in VASP, a plane-wave PAW code, using r²SCAN, a meta-GGA functional, with spin. DFT starts from a learned potential's guess (PET-MAD or PET-OMat) where that lies near the starting structure, and from the starting structure too where the guess goes far. A few collinear magnetic orders are tried wherever a moment survives, and the relaxation keeps the starting symmetry unless such an order lowers it. All this is at 0 K, for perfectly ordered crystals, without zero-point energy, spin–orbit coupling, a Hubbard U or long-range dispersion forces. VASP gives the energies, forces and stresses, and our own optimiser moves the atoms and the cell, with the stress corrected for the finite cutoff."}, "structure": {"cell": {"a": 3.641, "c": 5.885}, "sites": [["Y", "2c", "1/3", "2/3", 0.25]], "relaxed_in": "r²SCAN", "starting_structure": "a measured one from the Crystallography Open Database", "before_relaxation": {"space_group": "P6_3/mmc", "cell": {"a": 3.651, "c": 5.747}, "sites": [["Y", "2c", "1/3", "2/3", 0.25]]}}, "values": {"volume_Å3_per_atom": 33.79, "density_g_per_cm3": 4.37, "formation_energy_eV_per_atom": 0.0, "cohesive_energy_eV_per_atom": 4.13, "band_gap_eV": 0.0, "magnetic_order": "ferromagnetic", "net_spin_moment_μB_per_formula_unit": 0.68, "largest_atomic_spin_moment_μB": 0.41}, "measured": ["Measured at an unlisted temperature: a = 3.647 Å and c = 5.731 Å (Spedding et al., Acta Crystallographica, 1956; COD 9010984). The relaxed volume is 2.4% larger.", "The calculation began from the structure of COD 1539818 (Journal of Nuclear Materials 2, 209, 1960)."], "notes_on_the_results": {"notes": ["Relaxed Y: space group P6_3/mmc, 2 atoms in the primitive cell, 33.79 Å³ per atom, 4.37 g/cm³", "Neighbours: Y has 12 Y (6 at 3.62 and 6 at 3.64 Å) [anticuboctahedron].", "Formation energy: 0.000 eV per atom, from hcp Y (space group P6_3/mmc, ferromagnetic in r²SCAN, unlike the real metal; the moments lower it by about 40 meV per atom).", "Magnetism: ferromagnetic, with a net moment of 0.68 μB per formula unit (μ₀M = 0.235 T). The moments within atomic spheres, whose radii are about 0.4 of each atom's shortest bond and so grow with it, are Y 0.41 μB.", "This is the lowest state found from nine collinear starts. On the structure relaxed from parallel spins, rougher runs with fewer k-points give the states these energies in meV per Y, by the share of Y–Y pairs that are opposed: parallel, 0; half at 3.61 Å, +6.2; 1/3 at 3.61 Å (0.2 μB on Y), +36; no moments, +50. With each relaxed and with the full k-points, the best other state lies 6.1 meV per Y higher.", "Band gap (r²SCAN): none, so it is a metal. The density of states at the Fermi level, averaged over about 0.1 eV, is 0.87 per eV per atom. Its spin polarisation is 8%, in favour of the minority spin."]}, "run_times": {"this_calculation": ["VASP, r²SCAN single point, 11 runs (light settings): from 23 s (2 atoms, 847 k-points) to 18 min (4 atoms, 378 k-points, spin-polarised) on 4 vCPUs (AMD EPYC), summing to 35 min.", "VASP, r²SCAN single point, 3 runs (spin-polarised, light settings): from 5.3 min (8 atoms, 252 k-points) to 19 min (4 atoms, 576 k-points) on 16 vCPUs (AMD EPYC), summing to 36 min.", "The learned potential PET-OMat, finite-difference Hessian to precondition DFT's relaxation, 3 runs: from 8 s (2 atoms) to 9 s (4 atoms) on 4 vCPUs (AMD EPYC), summing to 26 s.", "VASP, r²SCAN relaxation, 4 runs (spin-polarised): from 2.8 min (2 atoms, 2,250 k-points, 3 steps) to 23 min (4 atoms, 1,125 k-points, 4 steps) on 16 vCPUs (AMD EPYC), summing to 34 min.", "VASP, r²SCAN single point with band energies (2 atoms, 2,250 k-points, bands at 155 k-points, spin-polarised): 1.9 min on 16 vCPUs (AMD EPYC).", "Together these used 21 vCPU-hours."]}}